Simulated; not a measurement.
{"formula": "FeSi", "space_group": "P2_13", "property": "the phonon spectrum, its stability, and the vibrational entropy and zero-point energy", "method": {"name": "harmonic phonons, starting from the crystal as relaxed in r²SCAN", "program": "dft", "settings": {"functional": "PBEsol"}, "run_in": "PBEsol", "as_run": ["The crystal was first relaxed again in that method, from 10.98 to 10.67 Å³ per atom. There it has lost its moments, so these are the phonons of another electronic state."], "by_quantity": ["standard entropy: PBEsol, harmonic, at 298 K, on the crystal relaxed again in that", "heat capacity: PBEsol, harmonic, at constant volume, at 298 K, on the crystal relaxed again in that", "highest phonon at Γ without LO–TO splitting: PBEsol, harmonic, on the crystal relaxed again in that"], "in_general": "Force constants come from frozen waves, after relaxing the crystal again if the functional is another, and the LO–TO splitting from Born charges. Anharmonicity is left out, so a structure that heat keeps stable can have imaginary modes. Soft modes depend strongly on the cell, and therefore on the functional. Nine in ten simple crystals' entropies lie within 6% of measured ones (76 tests; CRC Handbook; Robie and Hemingway, 1995). The DFT code gives the forces and Born charges. Our own scripts find the force constants and frequencies at the calculated wavevectors. phonopy interpolates between them, and the scripts sum over its modes."}, "notes": ["Dispersion: every mode's frequency in cm⁻¹ along three lines from Γ, in the reciprocal axes of the conventional cell, up to the wave that doubles the primitive cell. A point with * is interpolated."], "caution": "Some of these results are doubtful; see the notes after them.", "structure": {"cell": {"a": 4.445}, "sites": [["Fe", "4a", 0.1109, 0.1109, 0.1109], ["Si", "4a", 0.4052, 0.4052, 0.4052]], "relaxed_in": "r²SCAN", "starting_structure": "a calculated one from the Materials Project"}, "values": {"has_no_imaginary_phonon_by_PBEsol": true, "lowest_optical_phonon_at_Γ_(negative_if_imaginary)_by_PBEsol_in_cm⁻¹": 213, "highest_phonon_at_Γ_without_the_LO_shift_by_PBEsol_in_cm⁻¹": 476, "lowest_phonon_among_the_waves_that_double_the_cell_(negative_if_imaginary)_by_PBEsol_in_cm⁻¹": 166, "most_imaginary_phonon_(negative_or_0_if_there_is_none)_by_PBEsol_in_cm⁻¹": 0, "top_of_the_phonon_spectrum_by_PBEsol_in_cm⁻¹": 487, "mean_phonon_frequency_by_PBEsol_in_cm⁻¹": 309, "ratio_of_the_lowest_phonon_gap's_upper_edge_to_its_lower_(1_if_there_is_no_gap)_by_PBEsol": 1.04, "zero-point_energy_by_PBEsol_in_meV_per_atom": 57.5, "vibrational_entropy_at_298_K_by_PBEsol_in_J/(K·mol_of_atoms)": 18.7, "harmonic_heat_capacity_at_298_K_by_PBEsol_in_J/(K·mol_of_atoms)": 20.6}, "notes_on_the_results": {"notes": ["Harmonic phonons with PBEsol, by frozen waves at 5 distinct wavevectors, interpolated by phonopy from a superlattice that is at least 12 Å across. The crystal was first relaxed again in that method, from 10.98 to 10.67 Å³ per atom. There it has lost its moments, so these are the phonons of another electronic state. With so small a gap the electrons are smeared by 0.15 eV, as a metal's are, which can put some of them across it. The band gap in PBEsol is too small for Born charges, so the LO–TO splitting is left out near Γ, and the top of each band of modes may be too low.", "Structure in PBEsol: {\"group\": \"P2_13\", \"cell\": {\"a\": 4.403}, \"sites\": [[\"Fe\", \"4a\", 0.113, 0.113, 0.113], [\"Si\", \"4a\", 0.4089, 0.4089, 0.4089]]} Neighbours: Fe has 7 Si (1 at 2.26, 3 at 2.29 and 3 at 2.47 Å) and 6 Fe at 2.70 Å. Si has 7 Fe (1 at 2.26, 3 at 2.29 and 3 at 2.47 Å). The shortest Si–Si distance is 2.73 Å.", "Stability: no mode is imaginary at the wavevectors that were calculated, and the interpolation finds none between them, though it can miss a weak instability to a uniform strain.", "At Γ the optical modes are at 213 (×2), 233 (×3), 247, 305 (×3), 348 (×3), 352 (×2), 373 (×3), 412 and 476 (×3) cm⁻¹. The whole spectrum's top is 487 cm⁻¹.", "On the zone's boundary, where a wave doubles the cell, the lowest mode at each point is 166 cm⁻¹ at X, 187 cm⁻¹ at M and 208 cm⁻¹ at R. The softest has 68% of its kinetic energy on Fe and 32% on Si, and moves the atoms mostly across the wavevector.", "Branches, with each element's share of their kinetic energy: 20 from 0 to 396 cm⁻¹ (56% Fe, 44% Si); 4 from 412 to 487 cm⁻¹ (82% Si, 18% Fe). The gap between them is 16 cm⁻¹ wide, and the frequency of its upper edge is 1.04 times that of its lower edge.", "The mean frequency is 309 cm⁻¹. By element it is 270 for Fe and 348 for Si. At 298 K the root-mean-square displacement along one axis is 0.053 Å for Fe and 0.060 Å for Si.", "The zero-point energy is 57.5 meV per atom, and the vibrational free energy, with it, is 34 meV per atom at 298 K, −51 at 600 K and −221 at 1000 K. At 298 K the entropy is 18.7 and the heat capacity at constant volume 20.6 J/(K·mol of atoms), which is 83% of 3R. These leave out anharmonicity and thermal expansion.", "Along (ζ, 0, 0), ζ = 0: 0 (×3), 213 (×2), 233 (×3), 247, 305 (×3), 348 (×3), 352 (×2), 373 (×3), 412, 476 (×3); ζ = 1/8*: 44, 50, 74, 211, 217, 231, 234, 235, 247, 296, 297, 307, 343, 344, 346, 351, 357, 369, 376, 376, 417, 472, 478, 480; ζ = 1/4*: 90, 95, 143, 206, 219, 233, 237, 243, 248, 279, 282, 302, 332, 334, 340, 355, 362, 363, 382, 383, 427, 467, 482, 484; ζ = 3/8*: 132, 136, 188, 200, 203, 240, 247, 250, 253, 266, 269, 295, 316, 317, 338, 348, 364, 366, 388, 388, 439, 459, 486, 486; ζ = 1/2: 166 (×2), 172 (×2), 235 (×2), 247 (×2), 262 (×2), 281 (×2), 306 (×2), 341 (×2), 366 (×2), 390 (×2), 449 (×2), 487 (×2).", "Along (ζ, ζ, 0), ζ = 0: as above; ζ = 1/8*: 59, 68, 107, 213, 218, 232, 233, 238, 247, 288, 292, 305, 337, 344, 348, 351, 354, 370, 375, 381, 421, 471, 479, 481; ζ = 1/4*: 115, 128, 196, 211, 220, 228, 232, 251, 258, 267, 270, 296, 320, 332, 339, 346, 353, 364, 385, 392, 437, 465, 482, 484; ζ = 3/8*: 161, 180, 197, 213, 225, 231, 238, 250, 258, 259, 289, 294, 312, 320, 326, 332, 349, 355, 392, 396, 451, 460, 481, 482; ζ = 1/2: 187 (×2), 207 (×2), 230 (×2), 234 (×2), 257 (×2), 310 (×2), 314 (×2), 316 (×2), 349 (×2), 395 (×2), 458 (×2), 479 (×2).", "Along (ζ, ζ, ζ), ζ = 0: as above; ζ = 1/8*: 73, 78, 132, 215, 217, 233, 234, 237, 248, 283, 288, 302, 335, 343, 348, 349, 349, 374, 375, 383, 425, 470, 480, 482; ζ = 1/4: 141, 141, 212, 219, 222, 226, 242, 253, 260, 266, 268, 289, 322, 330, 336, 336, 341, 371, 385, 392, 444, 465, 482, 484; ζ = 3/8*: 186, 189, 206, 210, 223, 224, 231, 236, 279, 280, 299, 310, 313, 315, 319, 327, 352, 365, 385, 389, 460, 464, 480, 481; ζ = 1/2: 208 (×4), 218 (×4), 307 (×4), 308 (×4), 376 (×4), 472 (×4)."], "on_the_method": {"caveats": ["The band gap in PBEsol is too small for Born charges, so the LO–TO splitting is left out near Γ, and the top of each band of modes may be too low."]}}, "run_times": {"this_calculation": ["PBEsol single point, 5 runs: from 2 s (8 atoms, 432 k-points) to 50 s (16 atoms, 48 k-points, spin-polarised) on 4 vCPUs, summing to 1.7 min.", "PBEsol single point, 28 runs: from 16 s to 1.8 min (both of those: 16 atoms, 512 k-points) on 16 vCPUs, summing to 24 min.", "PBEsol relaxation (16 atoms, 216 k-points, 9 steps): 89 s on 16 vCPUs (Intel Xeon).", "PBEsol single point with band energies, 2 runs (8 atoms, 250 k-points): 4 s (bands at 52 k-points) and 6 s (bands at 100 k-points) on 4 vCPUs (AMD EPYC).", "phonopy, phonon spectrum and thermal properties from given force constants (8 atoms): 1 s on 4 vCPUs (AMD EPYC).", "phonopy, phonon dispersion from given force constants (8 atoms): 1 s on 4 vCPUs (AMD EPYC).", "Together these used 6.9 vCPU-hours."]}}